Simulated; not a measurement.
{"formula": "C13H11F6N4P", "space_group": "P2_1/m", "property": "Bader charges", "method": {"name": "r²SCAN+rVV10, with Bader's analysis of the density", "program": "our DFT code", "known_error": "In our tests on over 100 crystals, our DFT code's and VASP's mean charges of an element differed by 0.01 e in the median, and by about 0.3 e at most, in perchlorates, where our DFT code's match a calculation with all the electrons."}, "notes": ["Sites are numbered by element in the order of the structure's list, and are given only where an element's atoms differ by 0.05 e or more.", "A Bader charge is not an oxidation state: in a salt it's usually smaller, and in an alloy it also counts how the atoms share the space.", "Our own script averages the atoms' charges, and gives any maximum of the density on a bond between two like atoms of a non-metal or metalloid to those atoms.", "The remaining notes are on the crystal's structure and ground state.", "In a crystal of molecules, the gap in r²SCAN+rVV10 was typically 35 to 45% narrower than by G₀W₀ in our tests."], "values": {"mean_charges_e": {"C": 0.38, "H": 0.12, "P": 4.0, "N": -1.32, "F": -0.83}, "charges_of_unlike_sites_e": {"C1": 1.09, "C2": 0.94, "C3": 0.55, "C4": -0.02, "C5": 0.42, "C6": 0.02, "C7": -0.01, "H1": 0.2, "H2": 0.11, "H3": 0.09, "H4": 0.18, "H5": 0.1, "H6": 0.1, "N1": -1.35, "N2": -1.29}, "mean_basin_volumes_Å3": {"C": 9.9, "H": 5.6, "P": 2.1, "N": 13.6, "F": 14.4}}, "structure": {"cell": {"a": 6.145, "b": 16.186, "c": 6.897, "beta": 103.63}, "sites": [["C", "2e", 0.078, 0.25, 0.2594], ["C", "4f", 0.0303, 0.099, 0.2824], ["C", "4f", 0.0953, 0.0327, 0.7523], ["C", "4f", 0.1084, 0.5613, 0.2205], ["C", "4f", 0.1928, 0.7082, 0.601], ["C", "4f", 0.2428, 0.0778, 0.2633], ["C", "4f", 0.2804, 0.5049, 0.2294], ["H", "2e", 0.2084, 0.25, 0.1787], ["H", "4f", 0.1305, 0.6263, 0.1932], ["H", "4f", 0.2317, 0.0755, 0.7555], ["H", "4f", 0.2912, 0.6642, 0.5425], ["H", "4f", 0.3736, 0.1231, 0.2727], ["H", "4f", 0.4425, 0.5243, 0.2103], ["P", "2e", 0.4545, 0.25, 0.8167], ["N", "4f", 0.0232, 0.6833, 0.6882], ["N", "4f", 0.1364, 0.5467, 0.7227], ["F", "2e", 0.1847, 0.25, 0.7737], ["F", "2e", 0.7248, 0.25, 0.8599], ["F", "4f", 0.4435, 0.1794, 0.6475], ["F", "4f", 0.4658, 0.1791, 0.9839]], "relaxed_in": "r²SCAN+rVV10", "starting_structure": "a measured one from the Crystallography Open Database"}, "ground_state": {"method": "r²SCAN+rVV10", "program": "our DFT code", "energy_above_hull_meV_per_atom": 213, "magnetic_order": "none"}, "notes_on_the_results": {"notes": ["The remaining notes are on the crystal's structure and ground state.", "Its volume ends 6% smaller than in the measured structure from which it began. The calculation leaves out thermal and zero-point expansion."]}, "run_times": {"this_property": ["Our DFT code, r²SCAN+rVV10 single point with Bader charges (70 atoms, 60 k-points): 50 s on 16 vCPUs (AMD EPYC)."]}}